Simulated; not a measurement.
{"formula": "BaSc2F8", "space_group": "C2", "property": "effective masses", "method": {"name": "r²SCAN without spin–orbit coupling or phonons, as the bare bands' conductivity masses, averaged over each edge's carriers at 300 K", "program": "The DFT code and BoltzTraP2 26.3.1"}, "notes": ["A carrier's mass is the harmonic mean over directions.", "The distance to the next band is the least at one k-point, among the states within 0.1 eV of the edge.", "Values are capped at 50 mₑ. A heavier mass is only rough, and the interpolation's noise can make it far too light.", "Coordinates of k are in the reciprocal axes of the conventional cell.", "The remaining notes are on the crystal's structure and ground state.", "The gap of a halide in r²SCAN is typically 25 to 35% too narrow, by our tests."], "caution": "Some of these results are doubtful; see the notes after them.", "structure": {"cell": {"a": 14.132, "b": 4.801, "c": 4.908, "beta": 100.45}, "sites": [["Ba", "2a", 0, 0, 0], ["Sc", "4c", 0.1909, 0.6351, 0.7115], ["F", "4c", 0.0836, 0.4651, 0.8593], ["F", "4c", 0.0965, 0.8905, 0.5067], ["F", "4c", 0.2002, 0.3684, 0.4047], ["F", "4c", 0.2013, 0.9147, 0.0374]], "relaxed_in": "r²SCAN", "starting_structure": "a calculated one from the Alexandria database"}, "values": {"electron_mass_mₑ": 11, "electron_masses_by_direction_mₑ": {"along b": 5.6, "along c": 12, "normal to the bc plane": "over 50"}, "electron_density_of_states_mass_mₑ": 15, "effective_density_of_conduction_states_at_300_K_per_cm3": 1.5e+21, "conduction_bottom_at": "near k = (1, 0, −0.35)", "distance_to_the_next_conduction_band_eV": 0.03, "hole_mass_mₑ": 12, "hole_masses_by_direction_mₑ": {"at 2° from the normal to the bc plane": 5.9, "at 2° from c": 23, "along b": 24}, "hole_density_of_states_mass_mₑ": 12, "effective_density_of_valence_states_at_300_K_per_cm3": 1e+21, "valence_top_at": "zone-boundary point k = (0, 0, 0.5)", "distance_to_the_next_valence_band_eV": 0.14}, "ground_state": {"method": "r²SCAN", "program": "dft", "energy_above_hull_meV_per_atom": 23, "magnetic_order": "none"}, "notes_on_the_results": {"notes": ["Electrons, whose edge lies at a point near k = (1, 0, −0.35): 5.58 mₑ along b, 12.2 along c and 300 normal to the bc plane, with a harmonic mean of 11.3. Their density-of-states mass, with all bands and valleys, is 15.5 mₑ. At the edge's own wavevector, the next band lies 0.18 eV higher. Among the states within 0.1 eV of the edge, that vertical distance falls to about 0.03 eV.", "The remaining notes are on the crystal's structure and ground state.", "Another structure of this formula, one built by analogy with a form of BaY₂F₈, in space group C2/m, lies 7 meV per atom below the crystal."], "on_the_method": {"known_error": "We have no test on bands as narrow as its electrons' and holes', whose masses depend strongly on the functional, and whose real carriers often hop as small polarons."}}, "run_times": {"this_property": ["r²SCAN single point with band energies, 2 runs (11 atoms, 60 k-points): 10 s (bands at 1 k-point) and 25 s (bands at 95 k-points) on 4 vCPUs (AMD EPYC).", "r²SCAN single point with band energies, 3 runs (11 atoms, 60 k-points): from 19 s (bands at 294 k-points) to 21 s (bands at 320 k-points) on 16 vCPUs (AMD EPYC), summing to 61 s.", "BoltzTraP2, band interpolation and Boltzmann transport (11 atoms, 10 bands, 353 irreducible k-points): 8 s on 4 vCPUs (AMD EPYC).", "Together these used 19 vCPU-minutes."]}}